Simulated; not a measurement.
{"formula": "BaMnVF7", "space_group": "C2/c", "property": "Bader charges", "method": {"name": "r²SCAN+U (U = 1.7 eV on Mn and 1 eV on V), with Bader's analysis of the density", "program": "our DFT code", "known_error": "In our tests on over 100 crystals, our DFT code's and VASP's mean charges of an element differed by 0.01 e in the median, and by about 0.3 e at most, in perchlorates, where our DFT code's match a calculation with all the electrons."}, "notes": ["Sites are numbered by element in the order of the structure's list, and are given only where an element's atoms differ by 0.05 e or more.", "A Bader charge is not an oxidation state: in a salt it's usually smaller, and in an alloy it also counts how the atoms share the space.", "Our own script averages the atoms' charges, and gives any maximum of the density on a bond between two like atoms of a non-metal or metalloid to those atoms.", "The remaining notes are on the crystal's structure and ground state.", "In our tests on five chlorides and bromides, the gap in r²SCAN with a U was up to 1.5 eV too narrow. We have tested no fluoride, whose gap may be several eV too narrow.", "r²SCAN+U can choose the wrong magnetic order, or give one to a crystal that really has none."], "caution": "The crystal's structure or ground state is in some doubt; see the notes after the results.", "structure": {"cell": {"a": 13.276, "b": 5.17, "c": 15.543, "beta": 89.9}, "sites": [["Ba", "8f", 0.1992, 0.4392, 0.3711], ["Mn", "8f", 0.0998, 0.4602, 0.125], ["V", "4a", 0, 0, 0], ["V", "4e", 0, 0.9346, 0.25], ["F", "8f", 0.0252, 0.3242, 0.8387], ["F", "8f", 0.0242, 0.1409, 0.3806], ["F", "8f", 0.0829, 0.3042, -0.0029], ["F", "8f", 0.1068, 0.202, 0.2331], ["F", "8f", 0.1184, 0.1892, 0.536], ["F", "8f", 0.1449, 0.2607, 0.7205], ["F", "8f", 0.2496, 0.0738, 0.8957]], "relaxed_in": "r²SCAN+U (U = 1.7 eV on Mn and 1 eV on V)", "starting_structure": "a calculated one from the Materials Project"}, "values": {"mean_charges_e": {"Ba": 1.76, "Mn": 1.65, "V": 2.13, "F": -0.79}, "charges_of_unlike_sites_e": {"F1": -0.77, "F2": -0.79, "F3": -0.77, "F4": -0.78, "F5": -0.79, "F6": -0.81, "F7": -0.83}, "mean_basin_volumes_Å3": {"Ba": 23.7, "Mn": 9.6, "V": 8.0, "F": 13.1}}, "ground_state": {"method": "r²SCAN+U", "program": "our DFT code", "energy_above_hull_meV_per_atom": 50, "magnetic_order": "ferromagnetic", "kind_of_order_is_decided_in_this_method": false}, "notes_on_the_results": {"notes": ["The remaining notes are on the crystal's structure and ground state.", "Another structure of this formula, one built by analogy with a form of BaMnFeF₇, in space group P2_1/c, lies 48 meV per atom below the crystal.", "The magnetic order is undecided, since the lowest states are too close to rank with confidence."]}, "run_times": {"this_property": ["Our DFT code, r²SCAN+U single point with Bader charges (40 atoms, 80 k-points, spin-polarised): 3.0 min on 16 vCPUs (AMD EPYC)."]}}